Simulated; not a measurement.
{"formula": "BaTiO3", "space_group": "Pm-3m", "property": "the elastic constants, and the bulk, shear and Young's moduli", "method": {"name": "small strains, starting from the crystal as relaxed in r²SCAN+D3", "program": "our DFT code", "run_in": "r²SCAN+D3", "as_run": ["Our DFT code strained the relaxed crystal, in r²SCAN+D3."], "in_general": "The cell is strained slightly along each independent direction, its atoms are relaxed, and the elastic constants are read from the stresses, in the ground state's own method and magnetic order. The moduli are Hill's means for a dense polycrystal at 0 K. They say how a perfect crystal gives at first, and nothing of when it yields or breaks. Our DFT code, VASP or ABINIT gives the forces and stresses, and our own scripts fit the constants to them. Outside our DFT code they also relax the atoms, and they correct VASP's stress for its cutoff."}, "notes": ["Our DFT code strained the relaxed crystal, in r²SCAN+D3."], "structure": {"cell": {"a": 3.982}, "sites": [["Ba", "1a", 0, 0, 0], ["Ti", "1b", 0.5, 0.5, 0.5], ["O", "3c", 0, 0.5, 0.5]], "relaxed_in": "r²SCAN+D3", "starting_structure": "a calculated one from the Materials Project"}, "values": {"bulk_modulus_in_GPa": 185, "shear_modulus_in_GPa": 122, "Young's_modulus_in_GPa": 301}, "notes_on_the_results": {"notes": ["Elastic constants in GPa (atoms relaxed under strains of about 1%): C₁₁ = 326, C₁₂ = 115, C₄₄ = 135.", "A polycrystal, by Hill's mean: bulk modulus 185 GPa, shear modulus 122 GPa, Young's modulus 301 GPa, Poisson's ratio 0.23."]}, "run_times": {"this_calculation": ["Our DFT code, r²SCAN+D3 relaxation in a fixed cell for the elastic constants, 2 runs (5 atoms, 250 k-points, 1 step): 4 to 9 s each on 4 vCPUs (AMD EPYC)."]}}